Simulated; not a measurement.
{"formula": "K4O(NO2)2", "space_group": "Ccce", "property": "refractive index and optical absorption", "method": {"name": "r²SCAN by independent particles, moved to HSE06's gap, without excitons, local fields, phonons or spin–orbit coupling", "program": "dft", "known_error": "In our tests on 54 crystals with direct gaps over 1.2 eV, it missed the refractive index measured below the gap by 3% on average, while Abbe numbers were about a quarter too high, and absorption near the edge was often only half the measured."}, "notes": ["The onsets share the error of HSE06's gap. In our tests on 150 semiconductors to which it gave 1 to 4 eV, HSE06 missed the measured gap by 0.3 eV on average, and was up to about 1 eV too narrow in ionic ones."], "caution": "Some of these results are doubtful; see the notes after them.", "values": {"refractive_index_at_long_wavelengths": 1.6, "electronic_permittivity": 2.55, "refractive_index_at_589_nm": 1.48, "refractive_index_at_589_nm_by_polarisation": {"along a": 1.51, "along b": 1.45, "along c": 1.48}, "birefringence_at_long_wavelengths": 0.064, "birefringence_at_589_nm": 0.058, "abbe_number": null, "onset_of_direct_absorption_at_1_per_μm_eV": 1.51, "onset_above_band_gap_eV": 0.02, "onset_of_direct_absorption_at_10_per_μm_eV": 6.36, "direct_absorption_at_589_nm_per_μm": 2.4, "efficiency_of_an_ideal_solar_cell_0.5_μm_thick_by_direct_absorption_percent": 23.9}, "structure": {"origin_choice": 2, "cell": {"a": 7.29, "b": 15.813, "c": 7.215}, "sites": [["K", "8c", 0.25, 0.75, 0], ["K", "8f", 0, 0.0859, 0.25], ["N", "8f", 0, 0.6298, 0.25], ["O", "4a", 0, 0.25, 0.25], ["O", "16i", 0.1046, 0.0874, 0.6469]], "relaxed_in": "r²SCAN", "starting_structure": "a calculated one from the Materials Project"}, "ground_state": {"method": "r²SCAN", "program": "dft", "energy_above_hull_meV_per_atom": 42, "magnetic_order": "none"}, "notes_on_the_results": {"notes": ["Every transition is moved up by 1.28 eV, which makes the least direct gap 1.48 eV, as in HSE06. That is also its band gap.", "The transition across r²SCAN's least direct gap, at Γ, is forbidden or nearly so: its Kane energy 2|p|²/m is under 0.01 eV. No transition at that point up to 3.0 eV higher has a mean Kane energy of 1 eV.", "The polarisations' onsets lie close together: their spread, from where one reaches 1 per μm to where all do, is 0.07 eV.", "Up to 8 eV, the mean ε₂, smoothed by 0.1 eV, has peaks of 1.2 at 1.7 eV, 0.34 at 4.7 eV and 5.3 at 6.5 eV.", "Light of 589 nm lies above the direct gap, so the index there is the real part of a complex one, which we haven't tested and which can change fast with the wavelength. The mean index rises by 0.0222 from 656 to 486 nm, for an Abbe number of 21.7, which doesn't count, since the crystal absorbs at or near those wavelengths.", "Sunlight (AM1.5G) offers 29.5 mA/cm² above the band gap of 1.48 eV, of which a film 500 nm thick on a mirror, with no reflection at its front, absorbs 22.0. With only the radiative loss of a perfect absorber with that gap, a film's efficiency would be 23.9%. That is as uncertain as the absorption near the edge.", "The shift exceeds the gap that it corrects, so the strength of the absorption near the edge is uncertain.", "The remaining notes are on the crystal's structure and ground state.", "Learned potentials relaxed some other structures of this formula and put them higher, and DFT didn't calculate them, so one may still be lower.", "In r²SCAN, a gap as narrow as this crystal's is often half the real one, or less."]}, "run_times": {"this_property": ["HSE06 single point with band energies (22 atoms, 36 k-points, bands at 4 k-points): 48 s on 16 vCPUs (Intel Xeon).", "r²SCAN single point with independent-particle optics (22 atoms, 90 k-points, 158 bands, k·p interpolation between the k-points): 2.2 min on 4 vCPUs (Intel Xeon).", "r²SCAN single point with independent-particle optics (22 atoms, 90 k-points, 1 k-point for the optics, 27 empty bands): 78 s on 4 vCPUs (Intel Xeon).", "Together these used 27 vCPU-minutes."]}}